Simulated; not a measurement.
{"material": "amorphous Y₀.₆Nb₀.₄O₁.₁₆N₀.₅ on GaN", "family": "amorphous insulators on GaN and silicon carbide", "design": {"channel": "GaN", "host": "Y", "guest": "Nb", "share": 0.4, "nitrogen": 0.3}, "what": "one periodic stack of amorphous Y₀.₆Nb₀.₄O₁.₁₆N₀.₅ and GaN(0001), with two interfaces", "formula": "Ga120Nb16Y24H18N142O52", "method": "Quenched from the melt with the learned potential PET-MAD, and partly relaxed in r²SCAN with the channel's inner planes held. The barriers use this stack's line-up, HSE06 edges for the channel, and dielectric-dependent PBE0 edges for the vibrating glass. The channel is two mirrored halves, whose backs are capped with hydrogen and face each other across a gap.", "check_against_measurements": {"summary": "Barriers for holes were compared with 18 photoemission values from three groups, mostly of simple oxides on GaN. A change of insulator within one group's values was 0.63 eV off, against 1.03 eV for predicting no change, but among the metal oxides alone it was hardly better than predicting no change. Barriers for electrons failed the same check (1.6 eV off, no better than no change), and oxynitrides, the interface's own dipole and the other properties are unchecked.", "properties": {"barrier for holes": {"bar": "missed, with an error in a change of 0.63 eV, where 0.5 was allowed and predicting no change gives 1.03", "least_change_taken_as_resolved": "0.65 eV"}}, "failed": {"barrier for electrons": "an error in a change of 1.63 eV, against a bar of 0.50 and 1.60 for predicting no change"}}, "known_limit": "Against 12 measured cases on GaN and SiC, ten of this method's conduction edges were within about 0.8 eV, as often high as low. MgO's was about 3 eV too low, and that of an oxide of Al and Ti 1.5 eV too high. So a change in the barrier for electrons between insulators was no better than predicting none.", "caveats": ["By our own rule, a cell is partly crystallised if its cations' strongest Bragg peak is over half a perfect crystal's. Glassy ones have 0.15 to 0.4 of it, and some lie between.", "The hybrid's gaps of these glasses can miss those of real films by about 2 eV either way. Silica's is 9.9 eV against a measured 8.9 (Afanas'ev and Stesmans, 2000), and MgO's barriers on GaN are 2.3 eV for holes and 0.1 for electrons, against a measured 1.2 and 2.8 (Supardan and colleagues, 2019)."], "quench_ps": 13.8, "partly_crystallised": false, "strongest_bragg_peak_of_the_cations": 0.285, "barriers_ev": {"electrons": 0.607, "holes": 0.292}, "r2scan_gap_at_one_k_point_ev": 1.99, "largest_force_left_ev_angstrom": 0.064, "structure_from_learned_potential": {"lattice_angstrom": [[9.567, 5.524, 0.0], [-9.567, 5.524, 0.0], [0.0, 0.0, 47.304]], "sites_fractional": [["Ga", 0.9996, 0.5018, 0.5953], ["Ga", 0.169, 0.8342, 0.5918], ["Ga", 0.9996, 0.0009, 0.593], ["Ga", 0.1666, 0.3392, 0.5954], ["Ga", 0.334, 0.6674, 0.5926], ["Ga", 0.3311, 0.1659, 0.5891], ["Ga", 0.5001, 0.5057, 0.5922], ["Ga", 0.6663, 0.8339, 0.594], ["Ga", 0.5041, 0.0034, 0.5919], ["Ga", 0.6704, 0.3391, 0.5929], ["Ga", 0.836, 0.6704, 0.5915], ["Ga", 0.8347, 0.1694, 0.5937], ["N", 0.1661, 0.6661, 0.5798], ["N", 0.3354, 0.0007, 0.5784], ["N", 0.1636, 0.1701, 0.58], ["N", 0.3315, 0.501, 0.5794], ["N", 0.5014, 0.8338, 0.5794], ["N", 0.5006, 0.3363, 0.5792], ["N", 0.6682, 0.6691, 0.5791], ["N", 0.8331, 0.0011, 0.5802], ["N", 0.6694, 0.1715, 0.5795], ["N", 0.8363, 0.5037, 0.5795], ["N", 0.0045, 0.8382, 0.5791], ["N", 0.9999, 0.3366, 0.5803], ["Ga", 0.1661, 0.6657, 0.5384], ["Ga", 0.3338, 0.9995, 0.5374], ["Ga", 0.1652, 0.1676, 0.5383], ["Ga", 0.3324, 0.4996, 0.5383], ["Ga", 0.5003, 0.8329, 0.5382], ["Ga", 0.5011, 0.3345, 0.5379], ["Ga", 0.6668, 0.6672, 0.538], ["Ga", 0.8329, 0.0001, 0.5386], ["Ga", 0.6675, 0.1675, 0.5382], ["Ga", 0.8344, 0.5003, 0.5383], ["Ga", 0.0008, 0.8343, 0.5379], ["Ga", 0.0001, 0.3341, 0.539], ["N", 0.0, 0.5, 0.5247], ["N", 0.1667, 0.8333, 0.5247], ["N", 0.0, 0.0, 0.5247], ["N", 0.1667, 0.3333, 0.5247], ["N", 0.3333, 0.6667, 0.5247], ["N", 0.3333, 0.1667, 0.5247], ["N", 0.5, 0.5, 0.5247], ["N", 0.6667, 0.8333, 0.5247], ["N", 0.5, 0.0, 0.5247], ["N", 0.6667, 0.3333, 0.5247], ["N", 0.8333, 0.6667, 0.5247], ["N", 0.8333, 0.1667, 0.5247], ["Ga", 0.0, 0.5, 0.4833], ["Ga", 0.1667, 0.8333, 0.4833], ["Ga", 0.0, 0.0, 0.4833], ["Ga", 0.1667, 0.3333, 0.4833], ["Ga", 0.3333, 0.6667, 0.4833], ["Ga", 0.3333, 0.1667, 0.4833], ["Ga", 0.5, 0.5, 0.4833], ["Ga", 0.6667, 0.8333, 0.4833], ["Ga", 0.5, 0.0, 0.4833], ["Ga", 0.6667, 0.3333, 0.4833], ["Ga", 0.8333, 0.6667, 0.4833], ["Ga", 0.8333, 0.1667, 0.4833], ["N", 0.1667, 0.6667, 0.4698], ["N", 0.3333, 1.0, 0.4698], ["N", 0.1667, 0.1667, 0.4698], ["N", 0.3333, 0.5, 0.4698], ["N", 0.5, 0.8333, 0.4698], ["N", 0.5, 0.3333, 0.4698], ["N", 0.6667, 0.6667, 0.4698], ["N", 0.8333, 1.0, 0.4698], ["N", 0.6667, 0.1667, 0.4698], ["N", 0.8333, 0.5, 0.4698], ["N", 0.0, 0.8333, 0.4698], ["N", 1.0, 0.3333, 0.4698], ["Ga", 0.1667, 0.6667, 0.4284], ["Ga", 0.3333, 1.0, 0.4284], ["Ga", 0.1667, 0.1667, 0.4284], ["Ga", 0.3333, 0.5, 0.4284], ["Ga", 0.5, 0.8333, 0.4284], ["Ga", 0.5, 0.3333, 0.4284], ["Ga", 0.6667, 0.6667, 0.4284], ["Ga", 0.8333, 1.0, 0.4284], ["Ga", 0.6667, 0.1667, 0.4284], ["Ga", 0.8333, 0.5, 0.4284], ["Ga", 0.0, 0.8333, 0.4284], ["Ga", 1.0, 0.3333, 0.4284], ["N", 0.0, 0.5, 0.4149], ["N", 0.1667, 0.8333, 0.4149], ["N", 0.0, 0.0, 0.4149], ["N", 0.1667, 0.3333, 0.4149], ["N", 0.3333, 0.6667, 0.4149], ["N", 0.3333, 0.1667, 0.4149], ["N", 0.5, 0.5, 0.4149], ["N", 0.6667, 0.8333, 0.4149], ["N", 0.5, 0.0, 0.4149], ["N", 0.6667, 0.3333, 0.4149], ["N", 0.8333, 0.6667, 0.4149], ["N", 0.8333, 0.1667, 0.4149], ["Ga", 0.0, 0.5, 0.3735], ["Ga", 0.1667, 0.8333, 0.3735], ["Ga", 0.0, 0.0, 0.3735], ["Ga", 0.1667, 0.3333, 0.3735], ["Ga", 0.3333, 0.6667, 0.3735], ["Ga", 0.3333, 0.1667, 0.3735], ["Ga", 0.5, 0.5, 0.3735], ["Ga", 0.6667, 0.8333, 0.3735], ["Ga", 0.5, 0.0, 0.3735], ["Ga", 0.6667, 0.3333, 0.3735], ["Ga", 0.8333, 0.6667, 0.3735], ["Ga", 0.8333, 0.1667, 0.3735], ["N", 0.1667, 0.6667, 0.36], ["N", 0.3333, 1.0, 0.36], ["N", 0.1667, 0.1667, 0.36], ["N", 0.3333, 0.5, 0.36], ["N", 0.5, 0.8333, 0.36], ["N", 0.5, 0.3333, 0.36], ["N", 0.6667, 0.6667, 0.36], ["N", 0.8333, 1.0, 0.36], ["N", 0.6667, 0.1667, 0.36], ["N", 0.8333, 0.5, 0.36], ["N", 0.0, 0.8333, 0.36], ["N", 1.0, 0.3333, 0.36], ["H", 0.3333, 1.0, 0.3384], ["H", 0.1667, 0.1667, 0.3384], ["H", 0.3333, 0.5, 0.3384], ["H", 0.5, 0.8333, 0.3384], ["H", 0.6667, 0.6667, 0.3384], ["H", 0.6667, 0.1667, 0.3384], ["H", 0.8333, 0.5, 0.3384], ["H", 0.0, 0.8333, 0.3384], ["H", 1.0, 0.3333, 0.3384], ["Ga", 0.9963, 0.4965, 0.9961], ["Ga", 0.1672, 0.8526, 0.0002], ["Ga", 0.0187, 0.0033, 0.0036], ["Ga", 0.1654, 0.3333, 0.998], ["Ga", 0.3343, 0.6709, 0.0058], ["Ga", 0.3177, 0.1514, 0.0005], ["Ga", 0.4945, 0.4933, 0.9989], ["Ga", 0.6713, 0.8258, 0.9967], ["Ga", 0.4982, 0.9934, 0.0004], ["Ga", 0.6513, 0.3163, 0.9974], ["Ga", 0.8304, 0.661, 0.0003], ["Ga", 0.8294, 0.1624, 0.9998], ["N", 0.1638, 0.6726, 0.0102], ["N", 0.3394, 0.9991, 0.0158], ["N", 0.1686, 0.1772, 0.016], ["N", 0.3294, 0.5002, 0.0128], ["N", 0.5076, 0.8299, 0.0139], ["N", 0.4884, 0.3244, 0.0126], ["N", 0.6632, 0.6592, 0.0133], ["N", 0.8392, 0.9964, 0.0116], ["N", 0.6638, 0.159, 0.0141], ["N", 0.8262, 0.4895, 0.011], ["N", 0.993, 0.8246, 0.0159], ["N", 0.9989, 0.3335, 0.012], ["Ga", 0.1642, 0.6672, 0.0544], ["Ga", 0.3348, 0.0004, 0.0559], ["Ga", 0.1678, 0.1689, 0.0562], ["Ga", 0.333, 0.4981, 0.055], ["Ga", 0.5031, 0.8347, 0.0553], ["Ga", 0.4988, 0.332, 0.054], ["Ga", 0.6663, 0.6662, 0.0544], ["Ga", 0.8335, 0.9993, 0.0541], ["Ga", 0.6663, 0.1662, 0.0548], ["Ga", 0.8318, 0.4977, 0.0535], ["Ga", 0.9986, 0.8315, 0.0562], ["Ga", 0.0001, 0.3334, 0.0538], ["N", 0.0, 0.5, 0.0684], ["N", 0.1667, 0.8333, 0.0684], ["N", 0.0, 0.0, 0.0684], ["N", 0.1667, 0.3333, 0.0684], ["N", 0.3333, 0.6667, 0.0684], ["N", 0.3333, 0.1667, 0.0684], ["N", 0.5, 0.5, 0.0684], ["N", 0.6667, 0.8333, 0.0684], ["N", 0.5, 0.0, 0.0684], ["N", 0.6667, 0.3333, 0.0684], ["N", 0.8333, 0.6667, 0.0684], ["N", 0.8333, 0.1667, 0.0684], ["Ga", 0.0, 0.5, 0.1098], ["Ga", 0.1667, 0.8333, 0.1098], ["Ga", 0.0, 0.0, 0.1098], ["Ga", 0.1667, 0.3333, 0.1098], ["Ga", 0.3333, 0.6667, 0.1098], ["Ga", 0.3333, 0.1667, 0.1098], ["Ga", 0.5, 0.5, 0.1098], ["Ga", 0.6667, 0.8333, 0.1098], ["Ga", 0.5, 0.0, 0.1098], ["Ga", 0.6667, 0.3333, 0.1098], ["Ga", 0.8333, 0.6667, 0.1098], ["Ga", 0.8333, 0.1667, 0.1098], ["N", 0.1667, 0.6667, 0.1233], ["N", 0.3333, 1.0, 0.1233], ["N", 0.1667, 0.1667, 0.1233], ["N", 0.3333, 0.5, 0.1233], ["N", 0.5, 0.8333, 0.1233], ["N", 0.5, 0.3333, 0.1233], ["N", 0.6667, 0.6667, 0.1233], ["N", 0.8333, 1.0, 0.1233], ["N", 0.6667, 0.1667, 0.1233], ["N", 0.8333, 0.5, 0.1233], ["N", 0.0, 0.8333, 0.1233], ["N", 1.0, 0.3333, 0.1233], ["Ga", 0.1667, 0.6667, 0.1647], ["Ga", 0.3333, 1.0, 0.1647], ["Ga", 0.1667, 0.1667, 0.1647], ["Ga", 0.3333, 0.5, 0.1647], ["Ga", 0.5, 0.8333, 0.1647], ["Ga", 0.5, 0.3333, 0.1647], ["Ga", 0.6667, 0.6667, 0.1647], ["Ga", 0.8333, 1.0, 0.1647], ["Ga", 0.6667, 0.1667, 0.1647], ["Ga", 0.8333, 0.5, 0.1647], ["Ga", 0.0, 0.8333, 0.1647], ["Ga", 1.0, 0.3333, 0.1647], ["N", 0.0, 0.5, 0.1782], ["N", 0.1667, 0.8333, 0.1782], ["N", 0.0, 0.0, 0.1782], ["N", 0.1667, 0.3333, 0.1782], ["N", 0.3333, 0.6667, 0.1782], ["N", 0.3333, 0.1667, 0.1782], ["N", 0.5, 0.5, 0.1782], ["N", 0.6667, 0.8333, 0.1782], ["N", 0.5, 0.0, 0.1782], ["N", 0.6667, 0.3333, 0.1782], ["N", 0.8333, 0.6667, 0.1782], ["N", 0.8333, 0.1667, 0.1782], ["Ga", 0.0, 0.5, 0.2196], ["Ga", 0.1667, 0.8333, 0.2196], ["Ga", 0.0, 0.0, 0.2196], ["Ga", 0.1667, 0.3333, 0.2196], ["Ga", 0.3333, 0.6667, 0.2196], ["Ga", 0.3333, 0.1667, 0.2196], ["Ga", 0.5, 0.5, 0.2196], ["Ga", 0.6667, 0.8333, 0.2196], ["Ga", 0.5, 0.0, 0.2196], ["Ga", 0.6667, 0.3333, 0.2196], ["Ga", 0.8333, 0.6667, 0.2196], ["Ga", 0.8333, 0.1667, 0.2196], ["N", 0.1667, 0.6667, 0.2331], ["N", 0.3333, 1.0, 0.2331], ["N", 0.1667, 0.1667, 0.2331], ["N", 0.3333, 0.5, 0.2331], ["N", 0.5, 0.8333, 0.2331], ["N", 0.5, 0.3333, 0.2331], ["N", 0.6667, 0.6667, 0.2331], ["N", 0.8333, 1.0, 0.2331], ["N", 0.6667, 0.1667, 0.2331], ["N", 0.8333, 0.5, 0.2331], ["N", 0.0, 0.8333, 0.2331], ["N", 1.0, 0.3333, 0.2331], ["H", 0.3333, 1.0, 0.2547], ["H", 0.1667, 0.1667, 0.2547], ["H", 0.3333, 0.5, 0.2547], ["H", 0.5, 0.8333, 0.2547], ["H", 0.6667, 0.6667, 0.2547], ["H", 0.6667, 0.1667, 0.2547], ["H", 0.8333, 0.5, 0.2547], ["H", 0.0, 0.8333, 0.2547], ["H", 1.0, 0.3333, 0.2547], ["N", 0.5115, 0.9931, 0.632], ["O", 0.8457, 0.9667, 0.6824], ["Y", 0.5051, 0.6557, 0.6648], ["O", 0.6854, 0.9176, 0.8734], ["Y", 0.5997, 0.279, 0.9182], ["O", 0.7537, 0.1111, 0.7921], ["O", 0.8968, 0.5081, 0.8238], ["Nb", 0.115, 0.0469, 0.8254], ["O", 0.8639, 0.6969, 0.6302], ["O", 0.0398, 0.5933, 0.6947], ["Y", 0.5187, 0.712, 0.8544], ["O", 0.2446, 0.2599, 0.7407], ["N", 0.6595, 0.7725, 0.7249], ["O", 0.1502, 0.3489, 0.634], ["Y", 0.4257, 0.2747, 0.7679], ["O", 0.634, 0.0462, 0.6961], ["O", 0.8066, 0.1571, 0.9611], ["O", 0.7107, 0.656, 0.6776], ["O", 0.7658, 0.3539, 0.6885], ["Nb", 0.8659, 0.9564, 0.8859], ["Nb", 0.7399, 0.9781, 0.7155], ["O", 0.2927, 0.1649, 0.846], ["N", 0.8823, 0.1214, 0.7349], ["N", 0.5094, 0.1316, 0.8099], ["Y", 0.0425, 0.0828, 0.7573], ["O", 0.3792, 0.6, 0.7759], ["Nb", 0.7221, 0.6067, 0.8806], ["O", 0.1158, 0.8268, 0.9253], ["O", 0.0136, 0.3302, 0.6887], ["Y", 0.1516, 0.5134, 0.664], ["O", 0.5218, 0.0537, 0.9118], ["Y", 0.4186, 0.928, 0.7184], ["N", 0.6957, 0.667, 0.8458], ["N", 0.9992, 0.0873, 0.8561], ["Y", 0.216, 0.905, 0.7765], ["N", 0.492, 0.4989, 0.959], ["Nb", 0.8397, 0.3938, 0.8664], ["O", 0.7206, 0.512, 0.9216], ["O", 0.0493, 0.8914, 0.7448], ["Y", 0.729, 0.559, 0.81], ["O", 0.582, 0.9477, 0.7492], ["O", 0.3021, 0.6387, 0.8359], ["N", 0.1691, 0.0046, 0.9736], ["Y", 0.5881, 0.7778, 0.7732], ["O", 0.0601, 0.4833, 0.8661], ["Nb", 0.0392, 0.75, 0.717], ["O", 0.8584, 0.6068, 0.7275], ["Y", 0.9984, 0.1753, 0.6599], ["N", 0.7166, 0.3075, 0.7645], ["Y", 0.3283, 0.3703, 0.9245], ["Y", 0.9756, 0.9053, 0.9421], ["Nb", 0.2301, 0.5568, 0.7981], ["O", 0.0731, 0.4401, 0.7736], ["O", 0.1805, 0.1755, 0.6849], ["O", 0.3985, 0.768, 0.6827], ["Y", 0.7896, 0.0202, 0.8275], ["O", 0.5053, 0.439, 0.7303], ["N", 0.911, 0.0576, 0.9187], ["Nb", 0.5945, 0.1185, 0.7737], ["O", 0.0033, 0.489, 0.9568], ["O", 0.3316, 0.167, 0.6289], ["Y", 0.9486, 0.606, 0.9267], ["O", 0.5908, 0.2523, 0.9622], ["O", 0.9984, 0.5158, 0.6345], ["N", 0.8529, 0.7867, 0.901], ["N", 0.696, 0.6458, 0.7705], ["N", 0.6784, 0.8138, 0.634], ["Nb", 0.4879, 0.3361, 0.6438], ["Nb", 0.6819, 0.6155, 0.7326], ["O", 0.0128, 0.8235, 0.6833], ["Y", 0.0984, 0.6806, 0.842], ["O", 0.1843, 0.7019, 0.7966], ["O", 0.9982, 0.9909, 0.6338], ["N", 0.5496, 0.5943, 0.9001], ["O", 0.198, 0.8465, 0.6313], ["O", 0.3346, 0.6744, 0.6327], ["Nb", 0.8218, 0.8183, 0.6538], ["O", 0.2191, 0.109, 0.7883], ["Nb", 0.3607, 0.8562, 0.6504], ["O", 0.145, 0.3347, 0.8956], ["Nb", 0.6413, 0.6358, 0.9388], ["N", 0.5096, 0.3867, 0.8099], ["O", 0.8525, 0.6917, 0.9608], ["Y", 0.8983, 0.3672, 0.7212], ["N", 0.6795, 0.8138, 0.9563], ["Y", 0.1815, 0.0063, 0.6592], ["O", 0.9151, 0.5992, 0.8771], ["O", 0.8338, 0.168, 0.6329], ["Nb", 0.3247, 0.3293, 0.7049], ["Nb", 0.0645, 0.3095, 0.8581], ["O", 0.2058, 0.7814, 0.7354], ["O", 0.8404, 0.3461, 0.9053], ["Y", 0.8843, 0.3348, 0.7976], ["Y", 0.643, 0.9863, 0.9367], ["O", 0.1669, 0.3212, 0.9586], ["O", 0.5997, 0.8314, 0.8166], ["N", 0.8675, 0.2498, 0.8466], ["N", 0.4144, 0.069, 0.7531], ["Y", 0.9832, 0.2922, 0.9342], ["O", 0.3345, 0.9698, 0.6796], ["N", 0.6633, 0.3528, 0.6335], ["O", 0.1513, 0.369, 0.8226], ["N", 0.4837, 0.4936, 0.6324], ["Y", 0.6806, 0.1789, 0.6584], ["Y", 0.327, 0.9971, 0.9364], ["O", 0.3699, 0.2063, 0.9202], ["O", 0.9563, 0.0242, 0.7998], ["O", 0.4588, 0.3023, 0.6831], ["O", 0.3244, 0.4822, 0.6898], ["Y", 0.8534, 0.5412, 0.6624], ["Nb", 0.4866, 0.2505, 0.8355], ["N", 0.6509, 0.37, 0.8639], ["O", 0.4522, 0.9318, 0.9635], ["N", 0.0959, 0.8738, 0.8252]]}, "structure_after_r2scan": {"lattice_angstrom": [[9.567, 5.524, 0.0], [-9.567, 5.524, 0.0], [0.0, 0.0, 47.304]], "sites_fractional": [["Ga", 0.0005, 0.5019, 0.5956], ["Ga", 0.1706, 0.8337, 0.5921], ["Ga", 0.0007, 0.0008, 0.5935], ["Ga", 0.1675, 0.3396, 0.5953], ["Ga", 0.3356, 0.6678, 0.5923], ["Ga", 0.3315, 0.165, 0.5894], ["Ga", 0.501, 0.5045, 0.5924], ["Ga", 0.668, 0.8338, 0.5943], ["Ga", 0.5055, 0.0033, 0.5925], ["Ga", 0.6716, 0.3386, 0.5937], ["Ga", 0.8374, 0.6707, 0.5928], ["Ga", 0.8362, 0.1698, 0.5944], ["N", 0.1672, 0.6659, 0.5799], ["N", 0.3365, 0.0, 0.5785], ["N", 0.1645, 0.17, 0.5801], ["N", 0.333, 0.5013, 0.5793], ["N", 0.5033, 0.8343, 0.5794], ["N", 0.5016, 0.335, 0.5793], ["N", 0.67, 0.6689, 0.5794], ["N", 0.8346, 0.0015, 0.5805], ["N", 0.6709, 0.1714, 0.5798], ["N", 0.8371, 0.5041, 0.5799], ["N", 0.0056, 0.8379, 0.5796], ["N", 0.0006, 0.3369, 0.5803], ["Ga", 0.1661, 0.6656, 0.5385], ["Ga", 0.334, 0.9994, 0.5376], ["Ga", 0.1652, 0.1676, 0.5385], ["Ga", 0.3327, 0.4996, 0.5383], ["Ga", 0.5008, 0.8332, 0.5383], ["Ga", 0.5013, 0.3344, 0.5381], ["Ga", 0.6673, 0.6672, 0.5383], ["Ga", 0.8332, 0.0003, 0.5389], ["Ga", 0.6677, 0.1677, 0.5385], ["Ga", 0.8343, 0.5005, 0.5387], ["Ga", 0.0008, 0.8342, 0.5383], ["Ga", 0.0001, 0.3342, 0.5391], ["N", 0.0, 0.5, 0.5247], ["N", 0.1667, 0.8333, 0.5247], ["N", 0.0, 0.0, 0.5247], ["N", 0.1667, 0.3333, 0.5247], ["N", 0.3333, 0.6667, 0.5247], ["N", 0.3333, 0.1667, 0.5247], ["N", 0.5, 0.5, 0.5247], ["N", 0.6667, 0.8333, 0.5247], ["N", 0.5, 0.0, 0.5247], ["N", 0.6667, 0.3333, 0.5247], ["N", 0.8333, 0.6667, 0.5247], ["N", 0.8333, 0.1667, 0.5247], ["Ga", 0.0, 0.5, 0.4833], ["Ga", 0.1667, 0.8333, 0.4833], ["Ga", 0.0, 0.0, 0.4833], ["Ga", 0.1667, 0.3333, 0.4833], ["Ga", 0.3333, 0.6667, 0.4833], ["Ga", 0.3333, 0.1667, 0.4833], ["Ga", 0.5, 0.5, 0.4833], ["Ga", 0.6667, 0.8333, 0.4833], ["Ga", 0.5, 0.0, 0.4833], ["Ga", 0.6667, 0.3333, 0.4833], ["Ga", 0.8333, 0.6667, 0.4833], ["Ga", 0.8333, 0.1667, 0.4833], ["N", 0.1667, 0.6667, 0.4698], ["N", 0.3333, 1.0, 0.4698], ["N", 0.1667, 0.1667, 0.4698], ["N", 0.3333, 0.5, 0.4698], ["N", 0.5, 0.8333, 0.4698], ["N", 0.5, 0.3333, 0.4698], ["N", 0.6667, 0.6667, 0.4698], ["N", 0.8333, 1.0, 0.4698], ["N", 0.6667, 0.1667, 0.4698], ["N", 0.8333, 0.5, 0.4698], ["N", 0.0, 0.8333, 0.4698], ["N", 1.0, 0.3333, 0.4698], ["Ga", 0.1667, 0.6667, 0.4284], ["Ga", 0.3333, 1.0, 0.4284], ["Ga", 0.1667, 0.1667, 0.4284], ["Ga", 0.3333, 0.5, 0.4284], ["Ga", 0.5, 0.8333, 0.4284], ["Ga", 0.5, 0.3333, 0.4284], ["Ga", 0.6667, 0.6667, 0.4284], ["Ga", 0.8333, 1.0, 0.4284], ["Ga", 0.6667, 0.1667, 0.4284], ["Ga", 0.8333, 0.5, 0.4284], ["Ga", 0.0, 0.8333, 0.4284], ["Ga", 1.0, 0.3333, 0.4284], ["N", 0.0, 0.5, 0.4149], ["N", 0.1667, 0.8333, 0.4149], ["N", 0.0, 0.0, 0.4149], ["N", 0.1667, 0.3333, 0.4149], ["N", 0.3333, 0.6667, 0.4149], ["N", 0.3333, 0.1667, 0.4149], ["N", 0.5, 0.5, 0.4149], ["N", 0.6667, 0.8333, 0.4149], ["N", 0.5, 0.0, 0.4149], ["N", 0.6667, 0.3333, 0.4149], ["N", 0.8333, 0.6667, 0.4149], ["N", 0.8333, 0.1667, 0.4149], ["Ga", 0.0, 0.5, 0.3735], ["Ga", 0.1667, 0.8333, 0.3735], ["Ga", 0.0, 0.0, 0.3735], ["Ga", 0.1667, 0.3333, 0.3735], ["Ga", 0.3333, 0.6667, 0.3735], ["Ga", 0.3333, 0.1667, 0.3735], ["Ga", 0.5, 0.5, 0.3735], ["Ga", 0.6667, 0.8333, 0.3735], ["Ga", 0.5, 0.0, 0.3735], ["Ga", 0.6667, 0.3333, 0.3735], ["Ga", 0.8333, 0.6667, 0.3735], ["Ga", 0.8333, 0.1667, 0.3735], ["N", 0.1667, 0.6667, 0.36], ["N", 0.3333, 1.0, 0.36], ["N", 0.1667, 0.1667, 0.36], ["N", 0.3333, 0.5, 0.36], ["N", 0.5, 0.8333, 0.36], ["N", 0.5, 0.3333, 0.36], ["N", 0.6667, 0.6667, 0.36], ["N", 0.8333, 1.0, 0.36], ["N", 0.6667, 0.1667, 0.36], ["N", 0.8333, 0.5, 0.36], ["N", 0.0, 0.8333, 0.36], ["N", 1.0, 0.3333, 0.36], ["H", 0.3333, 1.0, 0.3384], ["H", 0.1667, 0.1667, 0.3384], ["H", 0.3333, 0.5, 0.3384], ["H", 0.5, 0.8333, 0.3384], ["H", 0.6667, 0.6667, 0.3384], ["H", 0.6667, 0.1667, 0.3384], ["H", 0.8333, 0.5, 0.3384], ["H", 0.0, 0.8333, 0.3384], ["H", 1.0, 0.3333, 0.3384], ["Ga", 0.996, 0.4972, 0.9965], ["Ga", 0.1656, 0.8526, 1.0], ["Ga", 0.0176, 0.0034, 0.0033], ["Ga", 0.1637, 0.3335, 0.998], ["Ga", 0.3339, 0.6717, 0.0053], ["Ga", 0.3164, 0.1517, 0.0], ["Ga", 0.4933, 0.4934, 0.9988], ["Ga", 0.6698, 0.827, 0.997], ["Ga", 0.4959, 0.9942, 0.0007], ["Ga", 0.6539, 0.3192, 0.9976], ["Ga", 0.8292, 0.6617, 1.0], ["Ga", 0.8287, 0.1632, 0.0001], ["N", 0.1636, 0.6732, 0.0104], ["N", 0.3367, 0.9997, 0.0158], ["N", 0.1682, 0.1773, 0.0157], ["N", 0.3284, 0.5006, 0.0128], ["N", 0.5063, 0.8312, 0.014], ["N", 0.4887, 0.3247, 0.0124], ["N", 0.6623, 0.6596, 0.0132], ["N", 0.839, 0.9973, 0.0118], ["N", 0.6626, 0.1598, 0.0142], ["N", 0.827, 0.492, 0.0113], ["N", 0.9919, 0.8249, 0.0157], ["N", 0.9982, 0.3341, 0.0123], ["Ga", 0.1642, 0.6675, 0.0543], ["Ga", 0.3345, 0.0006, 0.0558], ["Ga", 0.1678, 0.1691, 0.056], ["Ga", 0.3328, 0.4982, 0.0548], ["Ga", 0.5028, 0.8348, 0.0553], ["Ga", 0.4986, 0.3317, 0.0538], ["Ga", 0.6663, 0.6661, 0.0542], ["Ga", 0.8337, 0.9994, 0.054], ["Ga", 0.6661, 0.1664, 0.0547], ["Ga", 0.832, 0.4983, 0.0535], ["Ga", 0.9984, 0.8314, 0.056], ["Ga", 0.0001, 0.3334, 0.0538], ["N", 0.0, 0.5, 0.0684], ["N", 0.1667, 0.8333, 0.0684], ["N", 0.0, 0.0, 0.0684], ["N", 0.1667, 0.3333, 0.0684], ["N", 0.3333, 0.6667, 0.0684], ["N", 0.3333, 0.1667, 0.0684], ["N", 0.5, 0.5, 0.0684], ["N", 0.6667, 0.8333, 0.0684], ["N", 0.5, 0.0, 0.0684], ["N", 0.6667, 0.3333, 0.0684], ["N", 0.8333, 0.6667, 0.0684], ["N", 0.8333, 0.1667, 0.0684], ["Ga", 0.0, 0.5, 0.1098], ["Ga", 0.1667, 0.8333, 0.1098], ["Ga", 0.0, 0.0, 0.1098], ["Ga", 0.1667, 0.3333, 0.1098], ["Ga", 0.3333, 0.6667, 0.1098], ["Ga", 0.3333, 0.1667, 0.1098], ["Ga", 0.5, 0.5, 0.1098], ["Ga", 0.6667, 0.8333, 0.1098], ["Ga", 0.5, 0.0, 0.1098], ["Ga", 0.6667, 0.3333, 0.1098], ["Ga", 0.8333, 0.6667, 0.1098], ["Ga", 0.8333, 0.1667, 0.1098], ["N", 0.1667, 0.6667, 0.1233], ["N", 0.3333, 1.0, 0.1233], ["N", 0.1667, 0.1667, 0.1233], ["N", 0.3333, 0.5, 0.1233], ["N", 0.5, 0.8333, 0.1233], ["N", 0.5, 0.3333, 0.1233], ["N", 0.6667, 0.6667, 0.1233], ["N", 0.8333, 1.0, 0.1233], ["N", 0.6667, 0.1667, 0.1233], ["N", 0.8333, 0.5, 0.1233], ["N", 0.0, 0.8333, 0.1233], ["N", 1.0, 0.3333, 0.1233], ["Ga", 0.1667, 0.6667, 0.1647], ["Ga", 0.3333, 1.0, 0.1647], ["Ga", 0.1667, 0.1667, 0.1647], ["Ga", 0.3333, 0.5, 0.1647], ["Ga", 0.5, 0.8333, 0.1647], ["Ga", 0.5, 0.3333, 0.1647], ["Ga", 0.6667, 0.6667, 0.1647], ["Ga", 0.8333, 1.0, 0.1647], ["Ga", 0.6667, 0.1667, 0.1647], ["Ga", 0.8333, 0.5, 0.1647], ["Ga", 0.0, 0.8333, 0.1647], ["Ga", 1.0, 0.3333, 0.1647], ["N", 0.0, 0.5, 0.1782], ["N", 0.1667, 0.8333, 0.1782], ["N", 0.0, 0.0, 0.1782], ["N", 0.1667, 0.3333, 0.1782], ["N", 0.3333, 0.6667, 0.1782], ["N", 0.3333, 0.1667, 0.1782], ["N", 0.5, 0.5, 0.1782], ["N", 0.6667, 0.8333, 0.1782], ["N", 0.5, 0.0, 0.1782], ["N", 0.6667, 0.3333, 0.1782], ["N", 0.8333, 0.6667, 0.1782], ["N", 0.8333, 0.1667, 0.1782], ["Ga", 0.0, 0.5, 0.2196], ["Ga", 0.1667, 0.8333, 0.2196], ["Ga", 0.0, 0.0, 0.2196], ["Ga", 0.1667, 0.3333, 0.2196], ["Ga", 0.3333, 0.6667, 0.2196], ["Ga", 0.3333, 0.1667, 0.2196], ["Ga", 0.5, 0.5, 0.2196], ["Ga", 0.6667, 0.8333, 0.2196], ["Ga", 0.5, 0.0, 0.2196], ["Ga", 0.6667, 0.3333, 0.2196], ["Ga", 0.8333, 0.6667, 0.2196], ["Ga", 0.8333, 0.1667, 0.2196], ["N", 0.1667, 0.6667, 0.2331], ["N", 0.3333, 1.0, 0.2331], ["N", 0.1667, 0.1667, 0.2331], ["N", 0.3333, 0.5, 0.2331], ["N", 0.5, 0.8333, 0.2331], ["N", 0.5, 0.3333, 0.2331], ["N", 0.6667, 0.6667, 0.2331], ["N", 0.8333, 1.0, 0.2331], ["N", 0.6667, 0.1667, 0.2331], ["N", 0.8333, 0.5, 0.2331], ["N", 0.0, 0.8333, 0.2331], ["N", 1.0, 0.3333, 0.2331], ["H", 0.3333, 1.0, 0.2547], ["H", 0.1667, 0.1667, 0.2547], ["H", 0.3333, 0.5, 0.2547], ["H", 0.5, 0.8333, 0.2547], ["H", 0.6667, 0.6667, 0.2547], ["H", 0.6667, 0.1667, 0.2547], ["H", 0.8333, 0.5, 0.2547], ["H", 0.0, 0.8333, 0.2547], ["H", 1.0, 0.3333, 0.2547], ["N", 0.5165, 0.9949, 0.6324], ["O", 0.8446, 0.9688, 0.6831], ["Y", 0.5054, 0.653, 0.6632], ["O", 0.6785, 0.9196, 0.8722], ["Y", 0.5927, 0.2777, 0.9178], ["O", 0.7487, 0.116, 0.7914], ["O", 0.8863, 0.5012, 0.8258], ["Nb", 0.1033, 0.0435, 0.8257], ["O", 0.8664, 0.6975, 0.6314], ["O", 0.0463, 0.5967, 0.6954], ["Y", 0.5127, 0.708, 0.8537], ["O", 0.2419, 0.2617, 0.7403], ["N", 0.6933, 0.7857, 0.7298], ["O", 0.1521, 0.3502, 0.6338], ["Y", 0.4278, 0.2847, 0.7677], ["O", 0.6294, 0.0359, 0.6961], ["O", 0.8053, 0.1577, 0.9617], ["O", 0.7083, 0.658, 0.6784], ["O", 0.7854, 0.3527, 0.6898], ["Nb", 0.8603, 0.9668, 0.8856], ["Nb", 0.7403, 0.9807, 0.718], ["O", 0.2729, 0.1458, 0.8503], ["N", 0.8857, 0.1325, 0.7347], ["N", 0.455, 0.0696, 0.8124], ["Y", 0.0406, 0.0813, 0.7576], ["O", 0.3628, 0.6017, 0.7729], ["Nb", 0.7246, 0.6219, 0.8817], ["O", 0.106, 0.8194, 0.9253], ["O", 0.0415, 0.3394, 0.6893], ["Y", 0.1595, 0.5201, 0.6633], ["O", 0.5156, 0.0528, 0.9121], ["Y", 0.421, 0.9308, 0.7194], ["N", 0.6745, 0.6444, 0.8458], ["N", 0.9919, 0.0916, 0.8558], ["Y", 0.2244, 0.914, 0.7795], ["N", 0.4833, 0.495, 0.959], ["Nb", 0.8255, 0.3891, 0.8663], ["O", 0.7099, 0.5146, 0.9196], ["O", 0.0524, 0.8935, 0.746], ["Y", 0.697, 0.5149, 0.8113], ["O", 0.5808, 0.9434, 0.7499], ["O", 0.3012, 0.6246, 0.8329], ["N", 0.1653, 0.0027, 0.9731], ["Y", 0.5799, 0.7674, 0.7735], ["O", 0.058, 0.4869, 0.8665], ["Nb", 0.0426, 0.7517, 0.7192], ["O", 0.8635, 0.607, 0.7309], ["Y", 0.004, 0.1761, 0.6603], ["N", 0.6739, 0.3112, 0.7791], ["Y", 0.3185, 0.3667, 0.9243], ["Y", 0.9702, 0.9037, 0.9414], ["Nb", 0.2156, 0.5555, 0.796], ["O", 0.0535, 0.4477, 0.7689], ["O", 0.1847, 0.1729, 0.6843], ["O", 0.3959, 0.7623, 0.6828], ["Y", 0.7822, 0.02, 0.8267], ["O", 0.5066, 0.4367, 0.7279], ["N", 0.9, 0.0603, 0.9191], ["Nb", 0.574, 0.1133, 0.7792], ["O", 0.0018, 0.4908, 0.9574], ["O", 0.3319, 0.1627, 0.6289], ["Y", 0.9379, 0.598, 0.9269], ["O", 0.6086, 0.2685, 0.9615], ["O", 0.9992, 0.5154, 0.6347], ["N", 0.8549, 0.7988, 0.8997], ["N", 0.6594, 0.607, 0.7729], ["N", 0.683, 0.8157, 0.6341], ["Nb", 0.4876, 0.3312, 0.6441], ["Nb", 0.6854, 0.6109, 0.735], ["O", 0.0141, 0.8228, 0.685], ["Y", 0.0825, 0.6786, 0.8425], ["O", 0.1673, 0.6979, 0.798], ["O", 0.001, 0.9915, 0.6342], ["N", 0.5436, 0.6046, 0.901], ["O", 0.2023, 0.8436, 0.6315], ["O", 0.34, 0.6765, 0.6322], ["Nb", 0.8223, 0.8205, 0.6553], ["O", 0.2125, 0.1103, 0.7893], ["Nb", 0.3664, 0.8589, 0.651], ["O", 0.1379, 0.3344, 0.8952], ["Nb", 0.6301, 0.6359, 0.939], ["N", 0.4732, 0.3505, 0.8133], ["O", 0.8454, 0.6889, 0.9602], ["Y", 0.9359, 0.3769, 0.7215], ["N", 0.6735, 0.814, 0.9568], ["Y", 0.1812, 0.0008, 0.6597], ["O", 0.9005, 0.5961, 0.8773], ["O", 0.8387, 0.1711, 0.6334], ["Nb", 0.3264, 0.3297, 0.7047], ["Nb", 0.0557, 0.3152, 0.8573], ["O", 0.2097, 0.7854, 0.7372], ["O", 0.8358, 0.353, 0.9063], ["Y", 0.8806, 0.3352, 0.7981], ["Y", 0.6412, 0.9893, 0.937], ["O", 0.1606, 0.3203, 0.9587], ["O", 0.598, 0.829, 0.8162], ["N", 0.8586, 0.2469, 0.8479], ["N", 0.4181, 0.0776, 0.753], ["Y", 0.9776, 0.2942, 0.9339], ["O", 0.338, 0.9701, 0.68], ["N", 0.6634, 0.3483, 0.6342], ["O", 0.1149, 0.3667, 0.8184], ["N", 0.4829, 0.4881, 0.6322], ["Y", 0.6854, 0.1783, 0.6598], ["Y", 0.3182, 0.9912, 0.9357], ["O", 0.3642, 0.2039, 0.9212], ["O", 0.9462, 0.0201, 0.7995], ["O", 0.461, 0.2971, 0.683], ["O", 0.3311, 0.483, 0.6889], ["Y", 0.8579, 0.5406, 0.6638], ["Nb", 0.4574, 0.2141, 0.837], ["N", 0.6329, 0.3345, 0.8625], ["O", 0.4484, 0.936, 0.9638], ["N", 0.0824, 0.8708, 0.8258]]}, "definitions": "The barrier for holes is the channel's valence edge less the insulator's, and that for electrons is the insulator's conduction edge less the channel's. By our own rule, the glass's valence edge passes over one filled level for every 20 anions, which in oxides usually puts it 0.2 to 0.7 eV under the highest, and with nitrogen can put it further. Its conduction edge passes over up to as many empty levels that are spread over fewer than ten atoms.", "run_times": ["r²SCAN and HSE06 on the channel's crystal (4 atoms): 11 s on 16 vCPUs (Intel Xeon).", "melt, quench and vibrations of the glass with PET-MAD, 6 runs (106 atoms): 1,191 to 1,724 s each on 4 vCPUs (Intel Xeon).", "r²SCAN relaxation of the glass in the DFT code, 6 runs (106 atoms): 295 to 851 s each on 16 vCPUs (AMD EPYC, Intel Xeon).", "levels of the glass in the DFT code, once with HSE06 and twice with dielectric-dependent PBE0, 6 runs (106 atoms): 258 to 482 s each on 16 vCPUs (AMD EPYC, Intel Xeon).", "melt and quench of the insulator on the channel with PET-MAD, 10 runs (282 atoms): 883 to 2,421 s each on 16 vCPUs (AMD EPYC, Intel Xeon).", "r²SCAN relaxation of the stack in the DFT code, 10 runs (372 atoms): 315 to 1,817 s each on 16 vCPUs (AMD EPYC, Intel Xeon)."]}